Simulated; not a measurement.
{"formula": "Rb4Ge(P2S6)2", "space_group": "C2/c", "property": "the gap, split-off energies, and Rashba and valley splittings of an insulator", "method": {"name": "a study of the band edges with spin–orbit coupling, starting from the crystal as relaxed in r²SCAN+rVV10", "program": "dft", "settings": {"functional": "r2SCAN"}, "run_in": "r²SCAN with spin–orbit coupling", "as_run": ["The DFT code calculated the crystal again in r²SCAN with spin–orbit coupling, self-consistently and with no atom moved."], "in_general": "The DFT code finds the band edges self-consistently with spin–orbit coupling, on the ground state's structure. A Rashba or other linear coefficient is half the slope at which the spins' branches part, from where time reversal joins them. In r²SCAN, split-off energies lie typically 5% under the measurements in Carrier and Wei (arXiv:cond-mat/0403409). One giant Rashba splitting matches Sakano's photoemission (arXiv:1205.3005). The gaps are too narrow. The DFT code gives the levels and spins. Our own scripts take their differences and slopes, and take the crystal field out of a split-off energy by Hopfield's model."}, "notes": ["The DFT code calculated the crystal again in r²SCAN with spin–orbit coupling, self-consistently and with no atom moved.", "The crystal has an inversion, which with time reversal keeps every level twofold, so no band's spins are split."], "values": {"band_gap_with_spin–orbit_coupling_in_r²SCAN_in_eV": 2.45, "split-off_energy_of_the_valence_edge_in_r²SCAN_in_eV": null, "spin_splitting_at_the_valence_edge_in_r²SCAN_in_meV": 0, "linear_coefficient_of_the_valence_edge's_spin_splitting_in_r²SCAN_in_eV_Å": 0, "share_of_Rashba's_pattern_in_the_valence_edge's_spins_in_r²SCAN_in_%": 0, "share_of_the_valence_edge's_spins_on_one_axis_in_r²SCAN_in_%": null, "overall_share_of_the_valence_edge's_spins_on_one_axis_in_r²SCAN_in_%": null, "split-off_energy_of_the_conduction_edge_in_r²SCAN_in_eV": null, "spin_splitting_at_the_conduction_edge_in_r²SCAN_in_meV": 0, "linear_coefficient_of_the_conduction_edge's_spin_splitting_in_r²SCAN_in_eV_Å": 0, "share_of_Rashba's_pattern_in_the_conduction_edge's_spins_in_r²SCAN_in_%": 0, "share_of_the_conduction_edge's_spins_on_one_axis_in_r²SCAN_in_%": null, "overall_share_of_the_conduction_edge's_spins_on_one_axis_in_r²SCAN_in_%": null, "valley_splitting_of_the_valence_edge_in_r²SCAN_in_meV": 0}, "structure": {"cell": {"a": 12.175, "b": 7.989, "c": 23.532, "beta": 100.16}, "sites": [["Rb", "8f", 0.0913, 0.0756, 0.1874], ["Rb", "8f", 0.1873, 0.4783, 0.5479], ["Ge", "4e", 0, 0.5268, 0.25], ["P", "8f", 0.0913, 0.2959, 0.8726], ["P", "8f", 0.1483, 0.4357, 0.3843], ["S", "8f", 0.0442, 0.2997, 0.4204], ["S", "8f", 0.0693, 0.3414, 0.6809], ["S", "8f", 0.0705, 0.2141, 0.9484], ["S", "8f", 0.1425, 0.3686, 0.2936], ["S", "8f", 0.1843, 0.1656, 0.8267], ["S", "8f", 0.1938, 0.0624, 0.5779]], "relaxed_in": "r²SCAN+rVV10", "starting_structure": "a measured one from the Crystallography Open Database"}, "notes_on_the_results": {"notes": ["Band gap with the coupling: 2.45 eV, indirect, from a point near k = (0.42, 0, −0.58) to a point near k = (0, 0.17, 0), against 2.45 eV without it. At the conduction edge's k-point the direct gap is only 43 meV wider. Here k is in the reciprocal axes of the conventional cell.", "Without the coupling, neither edge is a threefold level that lies clear of the other bands, so no split-off energy is given."]}, "run_times": {"this_calculation": ["r²SCAN single point, 2 runs (42 atoms): 6 s (12 k-points) and 11 s (36 k-points) on 16 vCPUs (AMD EPYC).", "r²SCAN single point with band energies, 2 runs (42 atoms, 12 k-points): 16 s (bands at 15 k-points) and 19 s (bands at 37 k-points) on 16 vCPUs (AMD EPYC).", "r²SCAN+SOC single point with band energies (42 atoms, 12 k-points, with a search for the band edges over many further k-points): 44 s on 16 vCPUs (AMD EPYC).", "Together these used 26 vCPU-minutes."]}}